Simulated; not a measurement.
{"series": "The resistance of grain boundaries in Co (fcc): symmetric tilt about [11-2]", "what_changes": "the tilt angle, which is 0° on (1-10). A member keeps its usual name, which may be another description of the same boundary.", "about": "These values are gathered from the members' own records, and the series may have further members that aren't given here. A pair of members is compared in the methods that have both. The methods disagree on it if two put it in opposite orders, each by more than any stated margin, and it's otherwise too close to tell if one is within that margin. Signs are counted likewise. A percentage is null where the mean size is within the margin. Agreement between methods doesn't show that they're right.", "quantities": [{"quantity": "the specific resistance at 300 K, in fΩ m²", "methods_and_checks": ["The resistance leaves out the perfect crystals' ballistic one. In a magnet each spin's resistance is found alone, and the two are combined in parallel. This method missed its lab check. As a share of what measured polycrystals show for each boundary crossed, which is itself uncertain by up to twofold, the median resistance of clean coincidence boundaries was about 90% in Al, 20% in Cu and 20% in Ni. Against less certain measurements it was about 50% in Au and 80% in Mo. Aluminium's coherent twin resisted 9 times as much as in its one measurement, in each of two programs. Earlier studies by this method missed too, as real boundaries in bulk metals resisted more than the calculated ones."], "members": [{"member": "Σ75 (7-51)[11-2] symmetric tilt boundary, at 23.1°"}, {"member": "Σ21 (4-21)[11-2] symmetric tilt boundary, at 44.4°"}, {"member": "Σ11 (113)[1-10] symmetric tilt boundary, at 63.0°"}, {"member": "Σ59 (7-13)[11-2] symmetric tilt boundary, at 85.1°"}, {"member": "Σ5 (210)[001] symmetric tilt boundary, at 101.5°"}, {"member": "Σ7 (321)[-111] symmetric tilt boundary, at 135.6°"}, {"member": "Σ83 (735)[11-2] symmetric tilt boundary, at 143.8°"}, {"member": "Σ3 (111)[1-10] symmetric tilt boundary, at 180°"}]}]}